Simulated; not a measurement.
{"formula": "Mg3Au4", "space_group": "R-3", "property": "electric field gradients and quadrupole couplings", "method": {"name": "r²SCAN", "program": "dft", "known_error": "These runs use's own PAW data, which differ from the ground state's."}, "notes": ["The gradients are for atoms at rest. Vzz is the tensor's principal value of largest size. A coupling is the size of eQVzz/h, for the isotope's tabulated quadrupole moment Q (Stone, IAEA, INDC(NDS)-0833, 2021). A site's number counts its element's sites in the structure's order.", "Spin–orbit coupling is left out, which can move the gradients at and beside Au. In our tests it moved some heavy elements' by next to nothing, and Bi's in Bi₂Se₃ by over half."], "caution": "Some of these results are doubtful; see the notes after them.", "values": {"sites": {"Mg": {"Vzz_1e21_V_per_m2": -0.4, "asymmetry": 0.36, "isotope": "25Mg", "quadrupole_coupling_size_MHz": 1.91, "highest_NQR_line_MHz": 0.559}, "Au1": {"Vzz_1e21_V_per_m2": -23.0, "asymmetry": 0.0, "Vzz_axis": "along c (towards a neighbouring Au)", "isotope": "197Au", "quadrupole_coupling_size_MHz": 305, "highest_NQR_line_MHz": 152}, "Au2": {"Vzz_1e21_V_per_m2": -13.1, "asymmetry": 0.0, "Vzz_axis": "along c (towards a neighbouring Au)", "isotope": "197Au", "quadrupole_coupling_size_MHz": 173, "highest_NQR_line_MHz": 86.4}, "Au3": {"Vzz_1e21_V_per_m2": -1.87, "asymmetry": 0.86, "Vzz_axis": "at 41° to its shortest bond (to Mg)", "isotope": "197Au", "quadrupole_coupling_size_MHz": 24.7, "highest_NQR_line_MHz": 13.8}}}, "structure": {"cell": {"a": 12.304, "c": 5.618}, "sites": [["Mg", "18f", 0.0475, 0.2267, 0.1981], ["Au", "3a", 0, 0, 0], ["Au", "3b", 0, 0, 0.5], ["Au", "18f", 0.0521, 0.2565, 0.6894]], "relaxed_in": "r²SCAN", "starting_structure": "a calculated one from the Open Quantum Materials Database"}, "ground_state": {"method": "r²SCAN", "program": "dft", "energy_above_hull_meV_per_atom": 9, "magnetic_order": "none"}, "notes_on_the_results": {"notes": ["At Au3, a coarser mesh of k-points changes the gradient by 19%.", "By Löwdin's projections in the DFT code, Au1's d orbitals hold 9.82 electrons, and dxy + dx²−y² − (dxz + dyz)/2 − dz² is +0.03, with z along the axis of Vzz; Au2's d orbitals hold 9.80 electrons, and dxy + dx²−y² − (dxz + dyz)/2 − dz² is +0.03, with z along the axis of Vzz; Au3's d orbitals hold 9.83 electrons, and dxy + dx²−y² − (dxz + dyz)/2 − dz² is 0.00, with z along the axis of Vzz. These counts move charge from anions to cations, so they compare only between sites with like neighbours, and to about 0.03 electron. A positive imbalance makes Vzz more positive, but uneven p orbitals, which aren't counted, often outweigh it.", "The gradient at Au1, Au2 and Au3 is less sure than the known error says. Those of linear gold(I) were 11 to 38% too small, and those of square-planar gold(III) up to 1.9 mm/s off, most of all where the measured one is near zero.", "At Mg, a coarser mesh of k-points may change the gradient by up to a quarter, or by 0.04 × 10²¹ V/m² where it is small.", "Where the asymmetry is near 1, Vzz's sign and axis say little."]}, "run_times": {"this_property": ["r²SCAN single point with electric field gradients (14 atoms, 896 k-points): 2.1 min on 4 vCPUs (Intel Xeon).", "r²SCAN single point with electric field gradients on a coarser k-mesh as a check (14 atoms, 432 k-points): 42 s on 4 vCPUs (Intel Xeon).", "r²SCAN single point (14 atoms, 432 k-points): 18 s on 16 vCPUs (AMD EPYC).", "Together these used 16 vCPU-minutes."]}}